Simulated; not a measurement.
{"formula": "Sr6AlMo3O14", "space_group": "C2", "property": "band gap and magnetic moments under pressure", "method": {"name": "r²SCAN+U (U = 2.7 eV on Mo), from cells of slightly less and more volume with the shape and atoms relaxed, at 0 K", "program": "dft", "known_error": "In our tests of r²SCAN on nine mostly stiff crystals without moments, the gap's dE/d ln V was on average 1.0 eV from the measured one and its dE/dP 7 meV per GPa, though a soft crystal's error per GPa can be many times that, and those tests say nothing of a magnet's slopes."}, "notes": ["The remaining notes are on the crystal's structure and ground state.", "The gap in r²SCAN+U may be too narrow, but a U on Mo or W can also open a gap in a crystal that is really a metal.", "r²SCAN+U can choose the wrong magnetic order, or give one to a crystal that really has none.", "With a U, an order of the d orbitals can distort a crystal far more than it really does."], "structure": {"cell": {"a": 5.559, "b": 20.547, "c": 5.56, "beta": 90.8}, "sites": [["Sr", "2a", 0, 0, 0], ["Sr", "2a", 0, 0.176, 0], ["Sr", "2a", 0, 0.3741, 0], ["Sr", "2b", 0, 0.5006, 0.5], ["Sr", "2b", 0, 0.6764, 0.5], ["Sr", "2b", 0, 0.8695, 0.5], ["Al", "2a", 0, 0.5836, 0], ["Mo", "2a", 0, 0.7769, 0], ["Mo", "2b", 0, 0.0853, 0.5], ["Mo", "2b", 0, 0.2803, 0.5], ["O", "2a", 0, 0.4913, 0], ["O", "2a", 0, 0.6787, 0], ["O", "2a", 0, 0.8782, 0], ["O", "2b", 0, 0.1782, 0.5], ["O", "2b", 0, 0.3815, 0.5], ["O", "2b", 0, 0.9912, 0.5], ["O", "4c", 0.2082, 0.7772, 0.7164], ["O", "4c", 0.2235, 0.2784, 0.795], ["O", "4c", 0.2431, 0.5865, 0.2461], ["O", "4c", 0.2489, 0.586, 0.7561]], "relaxed_in": "r²SCAN+U (U = 2.7 eV on Mo)", "starting_structure": "a guess, made by putting other elements into another crystal's structure, and relaxing or resizing it with learned potentials"}, "values": {"gap_slope_with_pressure_meV_per_GPa": -9.7, "gap_slope_with_log_volume_eV": 1.43, "least_direct_gap_slope_with_log_volume_eV": null, "log_moment_slope_with_log_volume": 0.34, "hydrostatic_bulk_modulus_GPa": 147}, "ground_state": {"method": "r²SCAN+U", "program": "dft", "energy_above_hull_meV_per_atom": 4, "band_gap_eV": 1.17, "magnetic_order": "antiferromagnetic"}, "notes_on_the_results": {"notes": ["With 2% less and more volume (steps of 0.02 in ln V), and the shape and atoms relaxed, in the same magnetic order, the pressure changes by +3.07 and −2.79 GPa, which is a bulk modulus of 147 GPa. Each 1% of volume changes a by 0.35%, b by 0.29% and c by 0.36%, and the angles too.", "The r²SCAN+U gap changes by −29 meV when squeezed and by +29 meV when stretched, so dE/d ln V is 1.43 eV and dE/dP is −9.7 meV per GPa.", "The least direct gap is given no slope, since the cell folds the bands of a smaller one.", "The integral of the spin density's size, which is 0.21 μB per atom, changes by −0.69% when squeezed and by +0.68% when stretched, so d ln m/d ln V is 0.34.", "The remaining notes are on the crystal's structure and ground state.", "The crystal's relaxation began in space group Amm2 with 24 atoms in the primitive cell, and didn't keep that symmetry."]}, "run_times": {"this_property": ["r²SCAN+U relaxation in a fixed cell, 9 runs (48 atoms, 72 k-points, spin-polarised): from 5.0 min (4 steps) to 9.2 min (8 steps) on 16 vCPUs (AMD EPYC), summing to 63 min.", "r²SCAN+U single point with band energies, 3 runs (48 atoms, 72 k-points, bands at 63 k-points, spin-polarised): 2.6 to 4.2 min each on 16 vCPUs (AMD EPYC), summing to 11 min.", "Together these used 20 vCPU-hours."]}}